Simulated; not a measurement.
{"material": "amorphous Al₃₈La₃₈Zr₂₄ oxide", "family": "optical oxide films and glasses", "design": {"base": "Al", "second": "Zr", "second_percent": 24, "third": "La", "third_percent": 38, "fourth": null, "fourth_percent": 0}, "nominal_atomic_percent": {"Al": 14.5, "La": 14.5, "O": 61.83, "Zr": 9.16}, "method": "The learned potential PET-MAD-S 1.6 cooled 6 melts of about 99 atoms (starting temperature 3800 to 4200 K) at 83 to 93 K/ps, with its pressure corrected to DFT's, to 45% of their starting temperature, and then to 300 K in a few ps. r²SCAN+rVV10 then relaxed each glass's atoms and volume at 0 K. Springs kept the hot anions from pairing. So fast a quench leaves more disorder than a real glass has, and the composition may really crystallise or unmix. VASP then calculated the cells in r²SCAN+rVV10 at one k-point, without spin. A cell counts as relaxed if no force is over 0.15 eV/Å. A learned potential proposes how the ions follow a strain or a field, and directions in which it slides are pinned. That can leave one cell's modulus a fifth too high. The moduli are Voigt's averages, an upper bound. Neighbours are counted within 1.32 times the cation's usual distance to its three nearest anions, and their means are over the cations. The mean bond length averages each kind of bond's median. The formation energy is from the elements' crystals and molecules, whose runs had their own cutoff and k-meshes, with no correction. The electrons' responses are plain r²SCAN's. The spectrum is of independent electrons on a finer mesh, with the empty bands raised by HSE06's shift. Tauc's line is fitted where α is 30,000 to 200,000 per cm, and no gap is given where it ends well below the cells' lowest transitions. The index is at 633 nm, from ε∞ in a finite field, with that spectrum's dispersion.", "check_against_measurements": {"summary": "Against measurements on dense films and bulk glasses of oxides and oxynitrides, this method's mean error, and its root-mean-square error in a change, were: density 1% low and 5% (45 cases); Young's modulus 18% low and 21% (29 cases); index 1% high and 3% (34 cases); dielectric constant κ 3% low and 37% (76 cases); Tauc gap 13% low and 23% (31 cases, and 1 with no value). Over amorphous materials of all sorts, they were 1% high and 2% for 50 bond lengths, and 1% high and 13% for 53 coordination numbers. No formation energy or thermal conductivity was compared.", "properties": {"density": {"bar": "met", "least_change_taken_as_resolved": "12%"}, "Young's modulus": {"bar": "missed, with an error in a change of 21% (23% among films), against a bar of 11% and 64% for predicting no change", "least_change_taken_as_resolved": "26%"}, "refractive index": {"bar": "missed, with an error in a change of 4.1% among films, against a bar of 3.5% and 19% for predicting no change", "least_change_taken_as_resolved": "7%"}, "dielectric constant κ": {"bar": "missed, with an error in a change of 37% (45% among films), against a bar of 15% and 90% for predicting no change", "least_change_taken_as_resolved": "57%"}, "Tauc gap": {"bar": "missed, with an error in a change of 23%, against a bar of 9% and 39% for predicting no change", "least_change_taken_as_resolved": "26%"}, "mean bond length": {"bar": "missed, with an error in a change of 2.7% among films, against a bar of 2% and 22% for predicting no change", "least_change_taken_as_resolved": "4%"}, "mean coordination number": {"bar": "missed, with an error in a change of 13% (15% among films), against a bar of 10% and 69% for predicting no change", "least_change_taken_as_resolved": "17%"}}}, "known_limit": "In the comparison with measurements, five of nine films with much La or Zr had a calculated κ of 1.6 to 1.8 times the measured one, though two of LaLuO₃ had a third too little. So a rise in κ that comes from adding either may not be real.", "density_g_per_cm3": {"mean": 5.11, "standard_error": 0.031, "cells": 6}, "youngs_modulus_gpa": {"mean": 110.764, "standard_error": 1.424, "cells": 6}, "refractive_index": {"mean": 1.961, "standard_error": 0.009, "cells": 4}, "static_dielectric_constant": {"mean": 18.236, "standard_error": 0.333, "cells": 4}, "tauc_gap_ev": {"mean": 5.483, "standard_error": 0.024, "cells": 4}, "mean_coordination": {"mean": 5.885, "standard_error": 0.029, "cells": 6}, "mean_bond_length_angstrom": {"mean": 2.211, "standard_error": 0.007, "cells": 6}, "formation_energy_ev_per_atom": {"mean": -3.552, "standard_error": 0.004, "cells": 6}, "reuss_lower_bound_on_youngs_modulus_gpa": 101.32, "neighbours": {"Al": {"O": {"number": 4.349, "median_distance_angstrom": 1.782}}, "La": {"O": {"number": 7.349, "median_distance_angstrom": 2.518}}, "O": {"Al": {"number": 1.022, "median_distance_angstrom": 1.782}, "La": {"number": 1.727, "median_distance_angstrom": 2.518}, "Zr": {"number": 0.885, "median_distance_angstrom": 2.107}}, "Zr": {"O": {"number": 6.0, "median_distance_angstrom": 2.107}}}, "spectrum": {"note": "Near and below the gap it includes the defect states that so fast a quench leaves.", "photon_energy_ev": [4.5, 5.0, 5.5, 6.0, 6.5, 7.0, 7.5, 8.0, 8.5], "epsilon_2": [0.0, 0.0, 0.046, 0.419, 1.473, 2.862, 3.782, 4.043, 4.122]}, "notes_on_the_results": {"remarks": ["HSE06's highest filled and lowest empty levels at Γ, which may be a defect's, lie 5.32, 5.08, 5.39, 5.06 eV apart in the cells. It puts the six levels on each side of the gap 1.15 eV further apart, on average, than r²SCAN does.", "Tauc's line is fitted to the cells' mean r²SCAN spectrum of independent electrons, raised by that much, where α is 30,000 to 200,000 cm⁻¹. α first reaches 10,000 cm⁻¹ at 5.60 eV and 100,000 cm⁻¹ at 6.25 eV.", "The cells' own indices are 1.951, 1.941, 1.974, 1.977, and those cells' mean density is 5.102 g/cm³."]}, "run_times": ["melt and quench on the learned potential PET-MAD-S 1.6 (with VASP's single points, to correct its pressure), 6 runs (97 to 102 atoms): 4,480 to 4,862 s each on 4 vCPUs (Intel Xeon).", "r²SCAN+rVV10 relaxation in VASP, 6 runs (97 to 102 atoms): 376 to 539 s each on 16 vCPUs (AMD EPYC, Intel Xeon).", "r²SCAN response to a field in VASP, 4 runs (97 to 102 atoms): 1,303 to 2,356 s each on 16 vCPUs (AMD EPYC, Intel Xeon).", "r²SCAN+rVV10 force constants in VASP, 4 runs (97 to 102 atoms): 737 to 1,252 s each on 16 vCPUs (AMD EPYC, Intel Xeon).", "r²SCAN+rVV10 elastic constants in VASP, 6 runs (97 to 102 atoms): 822 to 1,809 s each on 16 vCPUs (AMD EPYC, Intel Xeon).", "HSE06 levels in VASP, 4 runs (97 to 102 atoms): 196 to 491 s each on 16 vCPUs (AMD EPYC, Intel Xeon).", "r²SCAN optical spectrum in VASP, 4 runs (97 to 102 atoms): 574 to 1,417 s each on 16 vCPUs (AMD EPYC, Intel Xeon)."]}